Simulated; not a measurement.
{"property": "binding of a point defect to a dislocation", "host": "Ge", "host_structure": "diamond-cubic", "dislocation": "90° Shockley partial", "burgers_vector": "1/6⟨112⟩, 2.32 Å long", "line": "⟨110⟩", "glide_plane": "{111}", "form": "glide set, with the double-period reconstruction", "defect": "P in place of Ge", "series": ["Substitutes for Ge, and its vacancy, at the 90° Shockley partial (double period) in Ge, by defect", "P in place of Ge at the dislocations of Ge, by dislocation", "Substitutional P at the 90° Shockley partial (double period) in diamond-cubic elements, by host"], "definition": "The defect's energy in the perfect crystal less that at its best place found at the core, each over the same cell without it, so that a positive value means attraction. The defect is defined by the atoms added and removed, and may take any shape. The main value has the Fermi level at the middle of each method's own gap, and on each side the charge that HSE06 makes stable there, among those found. The cores' own bands keep their filling.", "cell": "A periodic cell of 576 atoms, 16.1 Å long along the line, has two straight dislocations of opposite sign, joined by a ribbon of intrinsic stacking fault. Each lies 20 Å from the nearest other, and the cell was strained to cancel its mean stress, except along the line. One dislocation takes the defect.", "method": "Plane-wave PAW DFT in our DFT code, at 0 K, with no vibrations or spin–orbit coupling. Every run has a cutoff of 330 eV (the middle of its fade, and below the program's default for many elements), with our DFT code's larger frozen core for Ge, and Gaussian smearing of 0.01 eV. r²SCAN relaxed the structures, at its own lattice. The values in HSE06 and a dielectric-dependent r²SCAN hybrid (5.6% exact exchange, which is 1/ε∞ in r²SCAN) are single points on those. Each supercell's energy follows our DFT code's search for lower electronic states, magnetic ones included. The reference is a perfect supercell of 576 atoms with the same length along the line. Forces are under 0.02 eV/Å, at the k-point (¼, ¼, ¼). Charged cells have Kumagai and Oba's correction, with r²SCAN's static permittivity (a mean of 17.7), and the two cells are aligned by the potential at the atoms farthest from the cores. A charge counts only where our own test finds its carriers bound to the defect, and not spread through the cell or along a core. A carrier that only a hybrid's own relaxation would trap is missed.", "search": "At the core the learned potential PET-MAD made 79 relaxations, from unlike sites and from random leaps. At each charge of the main search another learned potential relaxed 59 starts. DFT relaxed 18 structures: the lowest of those and some sites picked for their strain or bonding, and at other charges its own lowest and some with a bond opened. The perfect crystal was searched likewise, with 5 in DFT.", "known_errors": "This kind of calculation missed its small check against measurements. In Si, r²SCAN binds neutral O 44% and neutral B 90% more strongly than measured, and neutral Au 53% more weakly, though measurements average over sites. A weaker check of sites, mostly against images of nitride alloys, passed with 9 of 10: in eight cases in GaN, AlN and diamond (four from one experiment) r²SCAN puts the solute on the observed side of the core, as its size alone would, and in GaN it picks the dislocation that gathers more Al, but not the one that gathers more Mg. Binding energies in other hosts, and the charge levels, are unchecked. In 15 repeats, a cell with 1.8 times the atoms changed r²SCAN's binding by 0.025 eV (3%) on average, and by up to 0.08 eV (20%) for a charged dopant in GaAs. In 5, a longer line changed it by 0.016 eV (1%) on average. In 29 random cases, two searches from different seeds, one twice as wide and neither with exchanges of atoms, gave main values within 0.05 eV in 25. For a vacancy and an interstitial in SiC they differed by 0.6 and 0.7 eV (19 and 66%). In 6 cases the energy at some charge differed by over 0.1 eV, so the other charges and the levels are less sure. On 67 bindings in 14 semiconductors, r²SCAN in VASP differed by 0.024 eV (2%) on average, and at most by 0.18 eV (43%), for Cu in InP. That leaves out five in which VASP ended in another spin state, and those in which it gave no value. In 58 tests of r²SCAN, PBEsol and RPBE on small cells, these settings gave forces within 0.5% of those at 600 eV with the default cores.", "doubts": ["Some of these results are doubtful; see the notes after them."], "charge": {"at_the_core": 1, "in_the_perfect_crystal": 1}, "binding_energy_eV": {"r²SCAN": 0.38, "HSE06": 0.39, "dielectric-dependent r²SCAN hybrid": 0.38}, "agreement": "All find attraction. They span 0.01 eV, or 3% of their mean size.", "by_charge": {"+1": {"r²SCAN at the core": "4 Ge at 2.36–2.41 Å, 0.0 μB", "r²SCAN in the perfect crystal": "4 Ge at 2.43 Å, 0.0 μB", "binding_eV": {"r²SCAN": 0.38, "HSE06": 0.39}}, "0": {"r²SCAN at the core": "leaves electrons in a band", "r²SCAN in the perfect crystal": "leaves electrons in a band"}, "−1": {"r²SCAN at the core": "4 Ge at 2.38–2.86 Å, 0.0 μB, but not stable while the clean core is neutral, so the core itself may hold these carriers", "r²SCAN in the perfect crystal": "3 Ge at 2.34 Å, 0.0 μB, and metastable, as freeing carriers to a band gains 1.23 eV"}, "−3": {"r²SCAN at the core": "leaves electrons in a band", "r²SCAN in the perfect crystal": "not calculated"}}, "charge_levels": {"about": "Transitions between the charges that count, in eV above the perfect crystal's valence edge, so with no shallow, hydrogen-like ones. HSE06 has only the charges that r²SCAN makes stable in or near its gap, at the core or in the crystal. The core's are given only within the window in which the clean core stays neutral, as judged by the clean array's bands and by opening a bond to trap two carriers.", "r²SCAN": {"crystal's_gap": 0.34, "in_the_perfect_crystal": "none found", "window": [0.02, 0.24], "at_the_core": "none found", "binding_eV_with_the_Fermi_level_at_the_window's_ends": [0.38, 0.38]}, "HSE06": {"crystal's_gap": 0.77, "in_the_perfect_crystal": "none found", "window": [0.04, 0.61], "at_the_core": "none found", "binding_eV_with_the_Fermi_level_at_the_window's_ends": [0.39, 0.39]}}, "by_place": {"about": "r²SCAN's binding at each unlike place that it relaxed, with the charge +1 there and in the perfect crystal. It leaves out 1 where the defect didn't hold that charge or the other dislocation changed, which may be lower.", "columns": ["x from the core's middle (Å)", "y", "the clean site's volume (% over the crystal's)", "nearest atoms", "binding (eV)"], "rows": [[-2.2, -3.9, -5.8, "4 Ge at 2.36–2.41 Å", 0.38], [1.2, -3.9, -5.1, "4 Ge at 2.36–2.41 Å", 0.31], [3.5, -3.0, -2.6, "4 Ge at 2.38–2.41 Å", 0.28], [4.3, 0.4, -2.6, "4 Ge at 2.38–2.47 Å", 0.23], [0.8, -0.7, 0.6, "4 Ge at 2.39–2.51 Å", 0.07], [-9.2, 9.4, 0.2, "4 Ge at 2.43–2.44 Å", -0.01, "between the dislocations"], [2.5, 3.5, 7.2, "4 Ge at 2.44–2.60 Å", -0.31]]}, "structures_in_r²SCAN": {"about": "Of the main states. Atoms are given in Å from the guest, with z along the line, and at the core y normal to {111}. The crystal's nearest neighbours are 2.46 Å apart. A Löwdin charge depends on its basis, and suits only a comparison of the two places.", "clean_core": {"period_ang": 8.03, "in_8.03_ang_of_line": {"rings_of_3_4_5_or_7_atoms": {"5": 4, "7": 8}, "atoms_without_their_four_usual_neighbours": {}}, "shortest_and_longest_bonds_ang": {"Ge–Ge": [2.4, 2.58]}, "least_and_greatest_bond_angle_deg": [94, 134]}, "at_the_core": {"ang_from_the_core's_middle": 4.5, "side": "the extra half-plane's (compressed)", "clean_site's_Voronoi_volume_percent_over_the_crystal's": -5.8, "clean_site's_neighbours": {"Ge": 4}, "electron's_potential_energy_at_the_clean_site_over_the_far_atoms'_eV": 0.22, "nearest_atoms": "4 Ge at 2.36–2.41 Å", "ang_off_its_site": 0.01, "host_atoms_that_moved_over_0.3_bonds": 0, "Lowdin_charge_e": 0.09, "moment_added_to_the_cell_muB": 0.0, "charge_correction_eV": 0.04, "atoms": ["P 0.00 0.00 0.00", "Ge 2.19 0.87 0.15", "Ge -0.02 -2.37 -0.01", "Ge -1.07 0.86 1.95", "Ge -1.01 0.96 -1.97", "Ge 1.66 3.24 0.68", "Ge -0.65 3.25 1.70", "Ge 3.37 0.02 -1.88", "Ge -3.33 0.16 -2.00", "Ge 1.12 -3.13 2.03", "Ge -2.34 -3.12 -0.02", "Ge -3.38 0.10 1.97", "Ge 1.12 -3.16 -2.03", "Ge 3.37 0.03 2.11", "Ge 0.06 0.13 -4.00", "Ge 0.06 0.13 4.02", "Ge -0.74 3.44 -2.05"]}, "in_the_perfect_crystal": {"nearest_atoms": "4 Ge at 2.43 Å", "ang_off_its_site": 0.0, "host_atoms_that_moved_over_0.3_bonds": 0, "Lowdin_charge_e": 0.07, "moment_added_to_the_cell_muB": 0.0, "charge_correction_eV": 0.04, "atoms": ["P 0.00 0.00 0.00", "Ge 0.00 2.43 0.00", "Ge -2.29 -0.81 0.00", "Ge 1.15 -0.81 -1.99", "Ge 1.15 -0.81 1.99", "Ge 1.15 -3.28 -1.99", "Ge 2.33 3.26 0.00", "Ge 3.48 0.01 -1.99", "Ge 1.15 -3.28 1.99", "Ge 3.48 0.01 1.99", "Ge -1.17 3.26 2.02", "Ge -1.17 3.26 -2.02", "Ge -3.46 0.01 -2.02", "Ge -3.46 0.01 2.02", "Ge -2.29 -3.28 0.00", "Ge -0.02 0.01 -4.01", "Ge -0.02 0.01 4.01"]}}, "notes_on_the_results": {"doubts": ["Our DFT code warned of gap_may_close in HSE06 and the dielectric-dependent r²SCAN hybrid."]}, "run_times": ["r²SCAN relaxation of the host alone in the dipole's cell, with a search for lower electronic states, in our DFT code (576 atoms): 376 s on 32 vCPUs (AMD EPYC).", "a search of a defect's sites and shapes, with the learned potential PET-MAD, 2 runs (576 atoms): 132 to 154 s each on 16 vCPUs (Intel Xeon).", "r²SCAN relaxation of the defect in the dipole's cell, with a search for lower electronic states, in our DFT code, 16 runs (576 atoms): 365 to 1,268 s each on 32 vCPUs (AMD EPYC, Intel Xeon).", "relaxations with a learned potential, and not DFT, 7 runs (576 atoms): 3 to 11 s each on one shared H100.", "r²SCAN relaxation of the defect in the dipole's cell, with a search for lower electronic states, in our DFT code, 2 runs (576 atoms): 30 to 41 s each on one H100.", "r²SCAN relaxation of the host after the guest has left, in the dipole's cell, with a search for lower electronic states, in our DFT code (576 atoms): 412 s on 32 vCPUs (AMD EPYC).", "r²SCAN relaxation of the host after the guest has left, in the dipole's cell, with a search for lower electronic states, in our DFT code (576 atoms): 31 s on one H100.", "HSE06 single point of the defect in the dipole's cell, with a search for lower electronic states, in our DFT code (576 atoms): 44 s on one H200.", "HSE06 single point of the host alone in the dipole's cell, with a search for lower electronic states, in our DFT code (576 atoms): 48 s on one H200.", "HSE06 single point of the defect in the dipole's cell, with a search for lower electronic states, in our DFT code (576 atoms): 60 s on one H100.", "r²SCAN relaxation of carriers that the clean core traps, in the dipole's cell, with a search for lower electronic states, in our DFT code, 2 runs (576 atoms): 417 to 443 s each on 32 vCPUs (AMD EPYC).", "dielectric-dependent r²SCAN hybrid single point of the defect in the dipole's cell, with a search for lower electronic states, in our DFT code (576 atoms): 60 s on one H200.", "dielectric-dependent r²SCAN hybrid single point of the host alone in the dipole's cell, with a search for lower electronic states, in our DFT code (576 atoms): 61 s on one H200.", "r²SCAN relaxation of the host alone in the perfect supercell, with a search for lower electronic states, in our DFT code (576 atoms): 359 s on 32 vCPUs (AMD EPYC).", "r²SCAN relaxation of the defect in the perfect supercell, with a search for lower electronic states, in our DFT code, 5 runs (576 atoms): 346 to 1,069 s each on 32 vCPUs (AMD EPYC).", "HSE06 single point of the defect in the perfect supercell, with a search for lower electronic states, in our DFT code (576 atoms): 54 s on one H100.", "HSE06 single point of the host alone in the perfect supercell, with a search for lower electronic states, in our DFT code (576 atoms): 46 s on one H200.", "dielectric-dependent r²SCAN hybrid single point of the defect in the perfect supercell, with a search for lower electronic states, in our DFT code (576 atoms): 58 s on one H200.", "dielectric-dependent r²SCAN hybrid single point of the host alone in the perfect supercell, with a search for lower electronic states, in our DFT code (576 atoms): 62 s on one H200."]}